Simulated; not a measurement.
{"formula": "Y2MoO4(SeO3)2", "space_group": "P-1", "property": "electric field gradients and quadrupole couplings", "method": {"name": "r²SCAN", "program": "dft", "known_error": "In our tests on 74 crystals, 83 quadrupole couplings of various elements lay typically 10% from the measured ones, and within 25% four times in five, though small ones can be far off."}, "notes": ["The gradients are for atoms at rest. Vzz is the tensor's principal value of largest size. A coupling is the size of eQVzz/h, for the isotope's tabulated quadrupole moment Q (Stone, IAEA, INDC(NDS)-0833, 2021). A site's number counts its element's sites in the structure's order.", "The remaining notes are on the crystal's structure and ground state.", "In a wide-gap oxide of Ti, V, Nb, Ta, Mo or W, the gap in r²SCAN is typically 0 to 15% below the measured edge of absorption, by our tests."], "structure": {"cell": {"a": 5.29, "b": 6.729, "c": 12.158, "alpha": 86.07, "beta": 83.93, "gamma": 69.92}, "sites": [["Y", "2i", 0.0881, 0.3871, 0.3525], ["Y", "2i", 0.167, 0.1962, 0.0474], ["Mo", "2i", 0.3647, 0.7759, 0.4369], ["Se", "2i", 0.2578, 0.9229, 0.7743], ["Se", "2i", 0.4, 0.6044, 0.1319], ["O", "2i", 0.1145, 0.727, 0.7803], ["O", "2i", 0.1298, 0.9965, 0.9053], ["O", "2i", 0.1442, 0.622, 0.4717], ["O", "2i", 0.1699, 0.0298, 0.391], ["O", "2i", 0.177, 0.5601, 0.0463], ["O", "2i", 0.1881, 0.6681, 0.2482], ["O", "2i", 0.3442, 0.3442, 0.6519], ["O", "2i", 0.4124, 0.2198, 0.2014], ["O", "2i", 0.4441, 0.8381, 0.0793], ["O", "2i", 0.4834, 0.7855, 0.5657]], "relaxed_in": "r²SCAN", "starting_structure": "a guess, made by putting other elements into another crystal's structure, and relaxing or resizing it with learned potentials"}, "values": {"sites": {"Y1": {"Vzz_1e21_V_per_m2": -6.26, "asymmetry": 0.52}, "Y2": {"Vzz_1e21_V_per_m2": -1.56, "asymmetry": 0.32}, "Mo": {"Vzz_1e21_V_per_m2": 8.71, "asymmetry": 0.5, "isotope": "95Mo", "quadrupole_coupling_size_MHz": 4.64, "highest_NQR_line_MHz": 1.33}, "Se1": {"Vzz_1e21_V_per_m2": -36.9, "asymmetry": 0.05}, "Se2": {"Vzz_1e21_V_per_m2": -36.5, "asymmetry": 0.22}, "O1": {"Vzz_1e21_V_per_m2": 13.9, "asymmetry": 0.19, "Vzz_axis": "towards a neighbouring Se", "isotope": "17O", "quadrupole_coupling_size_MHz": 8.63, "highest_NQR_line_MHz": 2.57}, "O2": {"Vzz_1e21_V_per_m2": 13.8, "asymmetry": 0.28, "Vzz_axis": "towards a neighbouring Se", "isotope": "17O", "quadrupole_coupling_size_MHz": 8.52, "highest_NQR_line_MHz": 2.52}, "O3": {"Vzz_1e21_V_per_m2": 3.49, "asymmetry": 0.56, "Vzz_axis": "towards a neighbouring Mo", "isotope": "17O", "quadrupole_coupling_size_MHz": 2.16, "highest_NQR_line_MHz": 0.615}, "O4": {"Vzz_1e21_V_per_m2": 3.0, "asymmetry": 0.38, "Vzz_axis": "towards a neighbouring Mo", "isotope": "17O", "quadrupole_coupling_size_MHz": 1.86, "highest_NQR_line_MHz": 0.543}, "O5": {"Vzz_1e21_V_per_m2": 13.2, "asymmetry": 0.19, "Vzz_axis": "towards a neighbouring Se", "isotope": "17O", "quadrupole_coupling_size_MHz": 8.15, "highest_NQR_line_MHz": 2.43}, "O6": {"Vzz_1e21_V_per_m2": 13.9, "asymmetry": 0.17, "Vzz_axis": "towards a neighbouring Se", "isotope": "17O", "quadrupole_coupling_size_MHz": 8.58, "highest_NQR_line_MHz": 2.56}, "O7": {"Vzz_1e21_V_per_m2": 2.68, "asymmetry": 0.63, "Vzz_axis": "at 15° to its shortest bond (to Mo)", "isotope": "17O", "quadrupole_coupling_size_MHz": 1.66, "highest_NQR_line_MHz": 0.466}, "O8": {"Vzz_1e21_V_per_m2": 13.1, "asymmetry": 0.29, "Vzz_axis": "towards a neighbouring Se", "isotope": "17O", "quadrupole_coupling_size_MHz": 8.13, "highest_NQR_line_MHz": 2.4}, "O9": {"Vzz_1e21_V_per_m2": 13.3, "asymmetry": 0.13, "Vzz_axis": "towards a neighbouring Se", "isotope": "17O", "quadrupole_coupling_size_MHz": 8.23, "highest_NQR_line_MHz": 2.46}, "O10": {"Vzz_1e21_V_per_m2": 2.31, "asymmetry": 0.72, "Vzz_axis": "at 21° to its shortest bond (to Mo)", "isotope": "17O", "quadrupole_coupling_size_MHz": 1.43, "highest_NQR_line_MHz": 0.396}}}, "ground_state": {"method": "r²SCAN", "program": "dft", "energy_above_hull_meV_per_atom": 0, "magnetic_order": "none"}, "notes_on_the_results": {"notes": ["By Löwdin's projections, O1's p orbital along the axis of Vzz holds 1.41 electrons, and the two across it 1.78 each on average; O2's p orbital along the axis of Vzz holds 1.41 electrons, and the two across it 1.78 each on average; O6's p orbital along the axis of Vzz holds 1.40 electrons, and the two across it 1.78 each on average. These counts move charge from anions to cations, so they compare only between sites with like neighbours, and to about 0.03 electron. In our tests such counts followed large changes of a gradient, but not always those of about 10%."]}, "run_times": {"this_property": ["r²SCAN single point with electric field gradients (30 atoms, 112 k-points): 23 s on 16 vCPUs (AMD EPYC).", "r²SCAN single point (30 atoms, 112 k-points): 35 s on 16 vCPUs (AMD EPYC).", "Together these used 15 vCPU-minutes."]}}